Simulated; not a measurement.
{"formula": "Sc5VRu6", "space_group": "Cmmm", "property": "Mössbauer parameters", "of": {"nucleus": "99Ru"}, "method": {"name": "r²SCAN", "program": "dft", "known_error": "In our tests its isomer shifts missed 11 measured ones by 0.06 mm/s on average, of a range of 1.9."}, "notes": ["The parameters are for atoms at rest. Velocities are for the γ ray of 89.4 keV. The coupling is eQVzz, for the excited level's tabulated quadrupole moment Q of +231 mb (Stone, IAEA, INDC(NDS)-0833, 2021). A site's number counts its element's sites in the structure's order.", "The isomer shift is against Ru metal, from the density at the nucleus by a straight line that is fitted to the measured shifts of 11 sites. Four of those are complex ions, which we calculated in salts of our own choice. We haven't compared this nucleus's calculated couplings with measured ones."], "structure": {"cell": {"a": 4.462, "b": 13.374, "c": 6.323}, "sites": [["Sc", "2a", 0, 0, 0], ["Sc", "4i", 0, 0.3336, 0], ["Sc", "4j", 0, 0.3336, 0.5], ["V", "2d", 0, 0, 0.5], ["Ru", "4l", 0, 0.5, 0.2652], ["Ru", "8n", 0, 0.1597, 0.2579]], "relaxed_in": "r²SCAN", "starting_structure": "a calculated one from the Alexandria database"}, "values": {"sites": {"Ru1": {"isomer_shift_mm_per_s": -0.08, "quadrupole_coupling_mm_per_s": -0.15, "Vzz_1e21_V_per_m2": -1.98, "asymmetry": 0.03, "Vzz_axis": "along a"}, "Ru2": {"isomer_shift_mm_per_s": -0.08, "quadrupole_coupling_mm_per_s": -0.08, "Vzz_1e21_V_per_m2": -1.01, "asymmetry": 0.15, "Vzz_axis": "along its bonds to Sc and V"}}, "mean_isomer_shift_mm_per_s": -0.08}, "ground_state": {"method": "r²SCAN", "program": "dft", "energy_above_hull_meV_per_atom": 2, "magnetic_order": "none"}, "notes_on_the_results": {"notes": ["At Ru1, a coarser mesh of k-points changes the quadrupole coupling by 0.01 mm/s.", "At Ru2, a coarser mesh of k-points changes the quadrupole coupling by 0.01 mm/s.", "By Löwdin's projections, Ru1's d orbitals hold 7.52 electrons, and dxy + dx²−y² − (dxz + dyz)/2 − dz² is +0.10, with z along the axis of Vzz; Ru2's d orbitals hold 7.57 electrons, and dxy + dx²−y² − (dxz + dyz)/2 − dz² is +0.10, with z along the axis of Vzz. These counts move charge from anions to cations, so they compare only between sites with like neighbours, and to about 0.03 electron. A positive imbalance makes Vzz more positive, but uneven p orbitals, which aren't counted, often outweigh it."]}, "run_times": {"this_property": ["r²SCAN single point with electric field gradients, 2 runs (12 atoms): 13 s (480 k-points) and 19 s (960 k-points) on 16 vCPUs (AMD EPYC).", "r²SCAN single point (12 atoms, 480 k-points): 16 s on 16 vCPUs (AMD EPYC).", "Together these used 13 vCPU-minutes."]}}